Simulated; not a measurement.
{"series": "Core levels after a step on hydroxylated β-Ga₂O₃(010), with 5.8 terminal OH and 5.8 bridging OH per nm²: TiL₄ binds at O–H and loses L as HL", "what_changes": "the ligand L", "about": "These values are gathered from the members' own records, and the series may have further members that aren't given here. A pair of members is compared in the methods that have both. The methods disagree on it if two put it in opposite orders, each by more than any stated margin, and it's otherwise too close to tell if one is within that margin. Signs are counted likewise. A percentage is null where the mean size is within the margin. Agreement between methods doesn't show that they're right.", "quantities": [{"quantity": "Ti 2p3/2 binding energy from the clean face's vacuum level, in eV", "methods_and_checks": ["Plane-wave PAW DFT in VASP 6.6.1, as the difference of total energies with and without a core hole, corrected on a surface for the hole's periodic images. Each functional takes the same structure, which r²SCAN+rVV10 in our DFT code relaxed, mostly from a learned potential's proposal. Each element's binding energies are tied to one measured line, so the functionals' agreement on their size shows little, and it's their changes between members that test them. The runs have a frozen core, and on our test molecules r²SCAN's 2p shifts of Al, Si, P and S were on average 6 to 7% larger than all-electron PySCF's, by up to 0.6 eV, and some metals' were off by as large a share or more. A small shift whose initial- and final-state parts nearly cancel can be off by a larger one. A member with unlike atoms of an element gives the sort that its note names. Unless the quantity names an element, that atom can be of another element from one member to the next, as the one that binds comes first. Outside metals each face has its own zero, its vacuum level, so a change of binding energy between faces includes that of their potentials, and spectra wouldn't show it as it stands. Members can differ in their site and coverage, and their own records have the known errors."], "members": [{"member": "Cl", "note": "2p3/2 of Ti in Cl3Ti, bonded to 3 Cl, and to 3 O of the surface; its own record has a doubt; its sort is unchecked against measurements. Its energy was slow to settle, probably as electrons drifted into a level that the hole pulls down, so every functional's value may include some or all of that transfer. Its values, but for PBEsol's, are from a second start, which stops sooner, with less transfer of electrons, and where a transfer is real the first may be the better.", "r²SCAN": 463.42, "HSE06": 463.71, "PBEsol": 462.87}, {"member": "NMe₂", "note": "2p3/2 of Ti in C6H18N3Ti, bonded to 3 N, and to 3 O of the surface; its own record has a doubt; its sort is unchecked against measurements", "r²SCAN": 461.62, "HSE06": 461.69, "PBEsol": 461.25}, {"member": "OiPr", "note": "2p3/2 of Ti in C9H21O3Ti, bonded to 3 O, and to 3 O of the surface; its own record has a doubt; its sort is unchecked against measurements", "r²SCAN": 462.95, "HSE06": 463.25, "PBEsol": 462.5}], "agreement": {"margin": 0.1, "all methods": {"on_each_member's_sign": {"agree": 3, "disagree": 0}, "on_each_pair's_order": {"agree": 3, "disagree": 0}}, "HSE06 against r²SCAN": {"on_each_member's_sign": {"agree": 3, "disagree": 0}, "on_each_pair's_order": {"agree": 3, "disagree": 0}, "mean_difference": 0.22, "mean_absolute_difference_as_percent_of_the_mean_size": 0.0, "mean_absolute_difference_in_changes_between_members_as_percent_of_their_mean_size": 12.8}, "PBEsol against r²SCAN": {"on_each_member's_sign": {"agree": 3, "disagree": 0}, "on_each_pair's_order": {"agree": 3, "disagree": 0}, "mean_difference": -0.457, "mean_absolute_difference_as_percent_of_the_mean_size": 0.1, "mean_absolute_difference_in_changes_between_members_as_percent_of_their_mean_size": 10.0}}}, {"quantity": "shift from the substrate's own line, of a surface atom that the species has changed, in eV", "methods_and_checks": ["Plane-wave PAW DFT in VASP 6.6.1, as the difference of total energies with and without a core hole, corrected on a surface for the hole's periodic images. Each functional takes the same structure, which r²SCAN+rVV10 in our DFT code relaxed, mostly from a learned potential's proposal. Each element's binding energies are tied to one measured line, so the functionals' agreement on their size shows little, and it's their changes between members that test them. The runs have a frozen core, and on our test molecules r²SCAN's 2p shifts of Al, Si, P and S were on average 6 to 7% larger than all-electron PySCF's, by up to 0.6 eV, and some metals' were off by as large a share or more. A small shift whose initial- and final-state parts nearly cancel can be off by a larger one. A member with unlike atoms of an element gives the sort that its note names. Unless the quantity names an element, that atom can be of another element from one member to the next, as the one that binds comes first. Outside metals each face has its own zero, its vacuum level, so a change of binding energy between faces includes that of their potentials, and spectra wouldn't show it as it stands. Members can differ in their site and coverage, and their own records have the known errors."], "members": [{"member": "Cl", "note": "1s of surface O bonded to 2 Ga, and to Ti of the species; its own record has a doubt; its sort is unchecked against measurements", "r²SCAN": 0.25, "HSE06": 0.27, "PBEsol": 0.23}, {"member": "NMe₂", "note": "1s of surface O bonded to 2 Ga, and to Ti of the species; its own record has a doubt; its sort is unchecked against measurements", "r²SCAN": -0.71, "HSE06": -0.71, "PBEsol": -0.69}, {"member": "OiPr", "note": "1s of surface O bonded to 2 Ga, and to Ti of the species; its own record has a doubt; its sort is unchecked against measurements", "r²SCAN": -0.1, "HSE06": -0.07, "PBEsol": -0.1}], "agreement": {"margin": 0.1, "all methods": {"on_each_member's_sign": {"agree": 2, "disagree": 0, "too_close_to_tell": 1}, "on_each_pair's_order": {"agree": 3, "disagree": 0}}, "HSE06 against r²SCAN": {"on_each_member's_sign": {"agree": 2, "disagree": 0, "too_close_to_tell": 1}, "on_each_pair's_order": {"agree": 3, "disagree": 0}, "mean_difference": 0.0167, "mean_absolute_difference_as_percent_of_the_mean_size": 4.7, "mean_absolute_difference_in_changes_between_members_as_percent_of_their_mean_size": 3.1}, "PBEsol against r²SCAN": {"on_each_member's_sign": {"agree": 2, "disagree": 0, "too_close_to_tell": 1}, "on_each_pair's_order": {"agree": 3, "disagree": 0}, "mean_difference": 0.0, "mean_absolute_difference_as_percent_of_the_mean_size": 3.8, "mean_absolute_difference_in_changes_between_members_as_percent_of_their_mean_size": 4.2}}}, {"quantity": "C 1s binding energy from the clean face's vacuum level, in eV", "methods_and_checks": ["Plane-wave PAW DFT in VASP 6.6.1, as the difference of total energies with and without a core hole, corrected on a surface for the hole's periodic images. Each functional takes the same structure, which r²SCAN+rVV10 in our DFT code relaxed, mostly from a learned potential's proposal. Each element's binding energies are tied to one measured line, so the functionals' agreement on their size shows little, and it's their changes between members that test them. The runs have a frozen core, and on our test molecules r²SCAN's 2p shifts of Al, Si, P and S were on average 6 to 7% larger than all-electron PySCF's, by up to 0.6 eV, and some metals' were off by as large a share or more. A small shift whose initial- and final-state parts nearly cancel can be off by a larger one. A member with unlike atoms of an element gives the sort that its note names. Unless the quantity names an element, that atom can be of another element from one member to the next, as the one that binds comes first. Outside metals each face has its own zero, its vacuum level, so a change of binding energy between faces includes that of their potentials, and spectra wouldn't show it as it stands. Members can differ in their site and coverage, and their own records have the known errors."], "members": [{"member": "NMe₂", "note": "1s of C in C6H18N3Ti, bonded to 3 H and N; its own record has a doubt; its sort is unchecked against measurements", "r²SCAN": 290.52, "HSE06": 290.56, "PBEsol": 290.46}, {"member": "OiPr", "note": "1s of C in C9H21O3Ti, bonded to H, O and 2 C; the mean of 2 at 291.20 and 1 at 291.97 in r²SCAN; its own record has a doubt; its sort is unchecked against measurements", "r²SCAN": 291.46, "HSE06": 291.55, "PBEsol": 291.43}], "agreement": {"margin": 0.1, "all methods": {"on_each_member's_sign": {"agree": 2, "disagree": 0}, "on_each_pair's_order": {"agree": 1, "disagree": 0}}, "HSE06 against r²SCAN": {"on_each_member's_sign": {"agree": 2, "disagree": 0}, "on_each_pair's_order": {"agree": 1, "disagree": 0}, "mean_difference": 0.065, "mean_absolute_difference_as_percent_of_the_mean_size": 0.0, "mean_absolute_difference_in_changes_between_members_as_percent_of_their_mean_size": 5.3}, "PBEsol against r²SCAN": {"on_each_member's_sign": {"agree": 2, "disagree": 0}, "on_each_pair's_order": {"agree": 1, "disagree": 0}, "mean_difference": -0.045, "mean_absolute_difference_as_percent_of_the_mean_size": 0.0, "mean_absolute_difference_in_changes_between_members_as_percent_of_their_mean_size": 3.2}}}]}